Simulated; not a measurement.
{"formula": "AgBiSe2", "space_group": "R-3m", "property": "electronic permittivity and Born charges", "method": {"name": "HSE06 perturbation theory, with the ions held, on the structure from r²SCAN", "program": "dft", "known_error": "In our tests of HSE06 on 19 crystals without moments, the electronic permittivity was typically 2% from the measured one, and at worst 35% too low."}, "notes": ["The indices and the reflectance, at normal incidence, hold well below the gap and above the vibrations, and the polarisability is by Clausius and Mossotti's relation. A single permittivity is a mean over directions, and the single index and the reflectance follow from the mean electronic permittivity. The principal indices are listed lowest first, and the birefringence is their spread.", "Tensors have x along a and y in the plane of a and b, and a Born tensor is that of the atom at its site's listed position, with a row for each direction of the field.", "The structure's stability wasn't tested in HSE06.", "The remaining notes are on the crystal's structure and ground state.", "A measured crystal that otherwise matches it is reported with a distortion to a lower symmetry, which the calculated one lacks.", "r²SCAN puts Cu's and Ag's filled d levels too high, so such a compound's gap is typically 0.6 to 1.1 eV too narrow, and can close.", "With spin–orbit coupling a gap in r²SCAN is usually too narrow, so it needn't be nearer the real one than the gap without."], "caution": "Some of these results are doubtful; see the notes after them.", "values": {"electronic_permittivity": 17.0, "refractive_index": 4.12, "principal_refractive_indices": [3.778, 4.28, 4.28], "birefringence": 0.501, "reflectance_below_the_gap": 0.371, "electronic_polarisability_Å3_per_formula_unit": 20.0, "electronic_permittivity_tensor": [[18.3, 0, 0], [0, 18.3, 0], [0, 0, 14.3]], "born_charges_e": [{"site": "Ag", "mean": 2.26, "tensor": [[2.06, 0, 0], [0, 2.06, 0], [0, 0, 2.68]]}, {"site": "Bi", "mean": 5.67, "tensor": [[6.91, 0, 0], [0, 6.91, 0], [0, 0, 3.19]]}, {"site": "Se", "mean": -3.97, "tensor": [[-4.48, 0, 0], [0, -4.48, 0], [0, 0, -2.93]]}]}, "structure": {"cell": {"a": 4.171, "c": 19.801}, "sites": [["Ag", "3a", 0, 0, 0], ["Bi", "3b", 0, 0, 0.5], ["Se", "6c", 0, 0, 0.2538]], "relaxed_in": "r²SCAN", "starting_structure": "a measured one from the Crystallography Open Database"}, "ground_state": {"method": "r²SCAN", "program": "dft", "energy_above_hull_meV_per_atom": 0, "magnetic_order": "none"}, "notes_on_the_results": {"notes": ["Where the gap without exact exchange is narrow or closed, as it is here, HSE06's electronic permittivity can be far off. In our test on PbS, as HSE06 relaxed it, it was 24% too low.", "Spin–orbit coupling more than halves the gap in r²SCAN, so these values, which leave it out, may be far off.", "The remaining notes are on the crystal's structure and ground state.", "The crystal's relaxation began in space group P-3m1 with 12 atoms in the primitive cell, and ended within 0.03 Å of the higher symmetry of space group R-3m.", "Learned potentials relaxed some other structures of this formula and put them higher, and DFT didn't calculate them, so one may still be lower."]}, "run_times": {"this_property": ["HSE06 single point (4 atoms, 108 k-points): 14 s on 16 vCPUs (AMD EPYC).", "HSE06 DFPT permittivity and Born charges with their ground state (4 atoms, 108 k-points, 864-point k-mesh for the field's response in a reduced basis, 2,048-point k-mesh for the sum of the electric susceptibility, 3×3×3 k-mesh for the exact exchange in that response): 9.0 min on 32 vCPUs (AMD EPYC).", "Together these used 4.9 vCPU-hours."]}}